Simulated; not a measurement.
{"formula": "Fe3OF5", "space_group": "P2_1", "property": "effective masses", "method": {"name": "r²SCAN+U without spin–orbit coupling or phonons, as the bare bands' conductivity masses, averaged over each edge's carriers at 300 K", "program": "The DFT code and BoltzTraP2 26.3.1"}, "notes": ["A carrier's mass is the harmonic mean over directions.", "The distance to the next band is the least at one k-point, among the states within 0.1 eV of the edge.", "The moments are held in their order, which a real crystal may have lost at 300 K. Another order, even of nearly the same energy, can halve or double a heavy mass.", "Values are capped at 50 mₑ. A heavier mass is only rough, and the interpolation's noise can make it far too light.", "These masses can depend strongly on the U, and with the same U two codes differed by a quarter in one of our tests. Real carriers in such a crystal may hop as small polarons, which are left out.", "The remaining notes are on the crystal's structure and ground state.", "In our tests on five chlorides and bromides, the gap in r²SCAN with a U was up to 1.5 eV too narrow. We have tested no fluoride, whose gap may be several eV too narrow.", "r²SCAN+U can choose the wrong magnetic order, or give one to a crystal that really has none."], "caution": "Some of these results are doubtful; see the notes after them.", "structure": {"cell": {"a": 5.69, "b": 4.686, "c": 7.981, "beta": 91.12}, "sites": [["Fe", "2a", 0.0665, 0, 0.3258], ["Fe", "2a", 0.2566, 0.4903, 0.9852], ["Fe", "2a", 0.4053, 0.9566, 0.6669], ["O", "2a", 0.1977, 0.6705, 0.7548], ["F", "2a", 0.0616, 0.7654, 0.1156], ["F", "2a", 0.1091, 0.1878, 0.5505], ["F", "2a", 0.2892, 0.2666, 0.2276], ["F", "2a", 0.3714, 0.7799, 0.4155], ["F", "2a", 0.443, 0.1649, 0.9014]], "relaxed_in": "r²SCAN+U (U = 2.5 eV on Fe)", "starting_structure": "a calculated one from the Alexandria database"}, "values": {"electron_mass_mₑ": "over 50", "electron_masses_by_direction_mₑ": {"along a": "over 50", "along b": "over 50", "along c": "over 50"}, "electron_density_of_states_mass_mₑ": 42, "effective_density_of_conduction_states_at_300_K_per_cm3": 6.8e+21, "distance_to_the_next_conduction_band_of_its_spin_eV": 0.0, "hole_mass_mₑ": "over 50", "hole_masses_by_direction_mₑ": {"along a": "over 50", "along b": "over 50", "along c": "over 50"}, "hole_density_of_states_mass_mₑ": 30, "effective_density_of_valence_states_at_300_K_per_cm3": 4.1e+21, "distance_to_the_next_valence_band_of_its_spin_eV": 0.0}, "ground_state": {"method": "r²SCAN+U", "program": "dft", "energy_above_hull_meV_per_atom": 44, "magnetic_order": "antiferromagnetic"}, "notes_on_the_results": {"notes": ["Electrons: 350 mₑ along a, 540 along b and over 100000 along c, with a harmonic mean of 630. Their density-of-states mass, with all bands and valleys, is 42.0 mₑ. Two bands of one spin meet at the edge, to within 5 meV.", "Holes: 200 mₑ along a, 260 along b and over 100000 along c, with a harmonic mean of 340. Their density-of-states mass, with all bands and valleys, is 30.1 mₑ. At the edge's own wavevector, the next band of its spin lies 0.05 eV lower. Among the states within 0.1 eV of the edge, that vertical distance falls to zero.", "The magnetic cell is twice as large as the crystal's primitive cell. That folds the bands, so the next band can be the same one, brought from another wavevector.", "The remaining notes are on the crystal's structure and ground state.", "Another structure of this formula, one from the Materials Project in space group C2/m, lies 30 meV per atom below the crystal."], "on_the_method": {"known_error": "We have no test on magnets or on bands as narrow as its electrons' and holes', whose masses depend strongly on the functional and the U, and whose real carriers often hop as small polarons."}}, "run_times": {"this_property": ["r²SCAN+U single point with band energies, 4 runs (36 atoms, 96 k-points, spin-polarised): from 96 s (bands at 39 k-points) to 9.1 min (bands at 320 k-points) on 16 vCPUs (Intel Xeon), summing to 21 min.", "BoltzTraP2, band interpolation and Boltzmann transport (36 atoms, 20 bands, 39 irreducible k-points): 9 s on 4 vCPUs (AMD EPYC).", "Together these used 5.7 vCPU-hours."]}}